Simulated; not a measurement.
{"property": "core-level binding energies and their shifts (XPS)", "surface": "bare TiN(100)", "species": "What this step leaves on the surface.", "step": "Dissociative adsorption, on bare TiN(100): AlMe₂Cl monomer dissociates at its bond to Me", "equation": "AlMe₂Cl → AlMeCl* + Me*", "notation": "A star marks what is bound to the surface. Me is methyl. AlMe₂Cl arrives as a monomer. Such compounds can form dimers or chains, and the energies leave out what it takes to part those.", "molecules": ["AlMe₂Cl, chlorodimethylaluminium (DMAC)"], "structure_from": "r²SCAN+rVV10 in our DFT code relaxed it, after a search with a learned potential. In that functional the step's energy is -1.13 eV, where a negative one is downhill. That doesn't show that the step occurs, and the product may have lower forms.", "series": ["Core levels after a step on several surfaces: AlMe₂Cl monomer dissociates at its bond to Me, changing the surface", "Core levels after a step on bare TiN(100): a precursor of Al dissociates at its bond to Me, changing the rest of the precursor"], "slab": "The slab was cut from the bulk crystal, with 4 atomic layers. The lowest 2 are held at the bulk's places. Here its cell has 52 Ti, 52 N, Al, 2 C, 6 H and Cl in all, on 1.16 nm², which makes 0.86 of the added species per nm².", "definition": "A binding energy is the energy that takes one electron out of that atom's core shell, with the other electrons relaxed and the nuclei held, as in the main line of an X-ray photoelectron spectrum (XPS). It counts from the Fermi level. For a shift from a gas, the clean face's work function is added. A shift is this line less the other, so that a positive one is a higher binding energy. Its initial-state part is the change in the depth of the shell's Kohn–Sham level without a hole, and its final-state part is the rest, which is negative where the hole is better screened. Satellites, multiplets and vibrations are left out.", "method": "Plane-wave PAW DFT in VASP 6.6.1, in r²SCAN, RPBE and PBEsol, all on that one structure, with a cutoff of 450 eV, real-space projectors, Gaussian smearing of 0.15 eV, a Γ-centred 3×3 mesh, and the Coulomb kernel cut off across the vacuum. The PAW files are Ti_sv, N_GW, Al_GW, C, H and Cl_GW. Each energy is the difference of two self-consistent total energies, with and without the hole (ΔSCF). The hole is spherical and has no spin, and the rest of the core is frozen. The runs have no spin. The electron goes to the Fermi level. Our own classical correction, for a charge and its mirror image with the calculated dipole, takes out the repulsion of the hole's periodic images. Charges are Bader's, from critic2, and count the hole's own. They're only a rough guide to a shift, since a hole makes its atom's basin swell, and the border between two atoms of one element moves easily. So a species' gain of Bader electrons overstates what the hole draws from the slab, most of all where its atom is bonded to the surface. A bond here is a distance within about 0.4 Å of the sum of two covalent radii. For H that is 0.3 Å, so a line's fragment may be named without an H that bridges to the surface.", "scale": "The calculation gives only differences, so each functional is made to match one measured line of each element, which no shift depends on: Al 2p3/2 at 72.7 eV from the Fermi level in aluminium (as given by Preobrajenski et al., 2021); Cl 2p3/2 at 207.39 eV in HCl gas (as given by Beach, 1985); C 1s at 290.84 eV in CH4 gas (as given by Wang and Chong, 2025); Ti 2p3/2 at 453.8 eV from the Fermi level in titanium (as given by the X-Ray Data Booklet); N 1s at 405.52 eV in NH3 gas (as given by Jana and Herbert, 2023).", "known_errors": "Our lab check was on faces of metals, clean and with atoms or small molecules. r²SCAN missed 19 measured shifts of the substrate's own top atoms by 0.07 eV on average, or 20% of their mean size (RPBE by 0.06 eV and PBEsol by 0.06 eV), and by 0.1 at most, and had the right sign in 15 of the 15 of 0.2 eV or more. It missed 34 binding energies by 0.20 eV on average, or 0.05% (RPBE by 0.26 eV and PBEsol by 0.27 eV), and by 0.7 at most. In a change of those from one species or surface to another it missed by 0.29 eV, or 23% of the changes' mean size. That met our own marks. It had no case like this one, with such a species on this sort of substrate, so these values' errors may be larger. The scale of Al and Ti is set in a metallic crystal, and carries over to other materials less well. On such scales r²SCAN's binding energies of gases were off from measurements by -0.1 to +0.1 eV for Sn, -1.2 to -0.3 eV for Ti, -1.1 to -0.3 eV for Cr, +0.3 to +0.4 eV for Fe and +0.2 to +0.9 eV for Co (at most 0.3%), and no other element was tested. A distance between such a line and another element's has that error too, and shifts between like compounds should be surer. On the molecules by which we chose the PAW files, r²SCAN's shifts differed on average from those of all-electron PySCF, whose whole core relaxes, by 0.15 eV for Al (6%; 6 molecules; 0.09 eV in the final-state part alone), 0.09 eV for Cl (3%; 7 molecules; 0.03 eV in the final-state part alone), 0.05 eV for C (1%; 10 molecules; 0.03 eV in the final-state part alone), 0.09 eV for Ti (3%; 3 molecules; 0.10 eV in the final-state part alone) and 0.04 eV for N (1%; 8 molecules; 0.02 eV in the final-state part alone). In tests on Al, Cu or Ru, a line moved by 0.02 eV on average and 0.07 at most with the holes twice as far apart, at the same coverage (6 holes, in PBEsol); by 0.01 eV on average and 0.02 at most with a finer k-mesh (6 holes, in PBEsol); by 0.04 eV on average and 0.14 at most with a cutoff of 600 eV and exact projectors (6 holes, in r²SCAN). At the top of a tall species the holes' distance moved one by 0.11 eV. No thicker slab of a metal was tested. No shift of a surface species from a free molecule was checked against measurements, and such a one also has the error of the face's vacuum level. The lines are for this coverage, and include the field of the species in the other cells. In three PBEsol tests outside metals, a quarter of the coverage moved a line by 0.14 to 0.37 eV, or 14 to 27% of the species' change to the vacuum level. A line also depends on its structure: bonds 0.02 Å shorter moved one molecule's Hf 4f by 0.22 eV.", "doubts_on_the_structure": ["The program warned of the electronic state or energy of the lowest product (density in vacuum)."], "substrate": {"about": "Its own lines are of a hole in a supercell of 128 atoms of the bulk crystal, at the slab's calculated lattice. The scales' crystals have lattices of their own, so even a pure metal's line can differ a little from the one that sets its scale.", "binding_energy_eV": {"Ti 2p3/2": {"r²SCAN": 454.73, "RPBE": 454.75, "PBEsol": 454.76}, "N 1s": {"r²SCAN": 397.22, "RPBE": 397.22, "PBEsol": 397.43}}, "clean_face's_work_function_eV": {"r²SCAN": 2.71, "RPBE": 2.63, "PBEsol": 2.91}, "work_function_with_the_species_in_r²SCAN_eV": 3.65}, "lines": [{"line": "Al 2p3/2", "atom": "Al1", "which_is": "Al in CH3AlCl, bonded to C and Cl, and to N and Ti of the surface", "atoms_like_it_with_itself": 1, "bond_lengths_ang": {"C": [1.98], "Cl": [2.23], "surface N": [1.95], "surface Ti": [2.61]}, "height_over_the_clean_face's_outermost_heavy_atom_ang": 1.9, "binding_energy_eV": {"r²SCAN": 72.98, "RPBE": 72.95, "PBEsol": 72.95}, "shifts": [{"from": "free AlMe2Cl's Al bonded to 2 C and Cl", "eV": {"r²SCAN": -4.77, "RPBE": -4.76, "PBEsol": -4.51}, "initial-state_part_in_r²SCAN_eV": -1.39, "final-state_part_in_r²SCAN_eV": -3.38}], "in_r²SCAN": {"bader_charge_without_and_with_the_hole_e": [1.66, 1.39], "species'_gain_of_bader_electrons_with_the_hole": 1.02, "correction_for_the_hole's_images_already_included_eV": -0.01}}, {"line": "Cl 2p3/2", "atom": "Cl2", "which_is": "Cl in CH3AlCl, bonded to Al, and to Ti of the surface", "atoms_like_it_with_itself": 1, "bond_lengths_ang": {"Al": [2.23], "surface Ti": [2.66]}, "height_over_the_clean_face's_outermost_heavy_atom_ang": 2.6, "binding_energy_eV": {"r²SCAN": 199.64, "RPBE": 199.56, "PBEsol": 199.54}, "shifts": [{"from": "free AlMe2Cl's Cl bonded to Al", "eV": {"r²SCAN": -3.01, "RPBE": -3.11, "PBEsol": -2.92}, "initial-state_part_in_r²SCAN_eV": -0.53, "final-state_part_in_r²SCAN_eV": -2.48}], "in_r²SCAN": {"bader_charge_without_and_with_the_hole_e": [-0.83, -0.11], "species'_gain_of_bader_electrons_with_the_hole": 0.62, "correction_for_the_hole's_images_already_included_eV": -0.03}}, {"line": "C 1s", "atom": "C3", "which_is": "C in CH3, bonded to 3 H, and to Ti of the surface", "atoms_like_it_with_itself": 1, "bond_lengths_ang": {"H": [1.1, 1.1, 1.1], "surface Ti": [2.14]}, "height_over_the_clean_face's_outermost_heavy_atom_ang": 2.3, "binding_energy_eV": {"r²SCAN": 282.93, "RPBE": 282.93, "PBEsol": 282.92}, "shifts": [{"from": "free AlMe2Cl's C bonded to 3 H and Al", "eV": {"r²SCAN": -4.27, "RPBE": -4.33, "PBEsol": -4.17}, "initial-state_part_in_r²SCAN_eV": -1.72, "final-state_part_in_r²SCAN_eV": -2.55}], "in_r²SCAN": {"bader_charge_without_and_with_the_hole_e": [-0.32, -1.21], "species'_gain_of_bader_electrons_with_the_hole": 0.58, "correction_for_the_hole's_images_already_included_eV": -0.04}}, {"line": "C 1s", "atom": "C4", "which_is": "C in CH3AlCl, bonded to 3 H and Al", "atoms_like_it_with_itself": 1, "bond_lengths_ang": {"H": [1.09, 1.09, 1.1], "Al": [1.98]}, "height_over_the_clean_face's_outermost_heavy_atom_ang": 2.8, "binding_energy_eV": {"r²SCAN": 284.25, "RPBE": 284.21, "PBEsol": 284.22}, "shifts": [{"from": "free AlMe2Cl's C bonded to 3 H and Al", "eV": {"r²SCAN": -2.95, "RPBE": -3.05, "PBEsol": -2.87}, "initial-state_part_in_r²SCAN_eV": -0.62, "final-state_part_in_r²SCAN_eV": -2.33}], "in_r²SCAN": {"bader_charge_without_and_with_the_hole_e": [-0.71, -1.41], "species'_gain_of_bader_electrons_with_the_hole": 0.64, "correction_for_the_hole's_images_already_included_eV": -0.05}}, {"line": "Ti 2p3/2", "atom": "Ti5", "which_is": "surface Ti bonded to 5 N, and to Al of the species", "atoms_like_it_with_itself": 1, "bond_lengths_ang": {"N": [2.02, 2.06, 2.13, 2.13, 2.26], "species Al": [2.61]}, "height_over_the_clean_face's_outermost_heavy_atom_ang": -0.1, "binding_energy_eV": {"r²SCAN": 454.63, "RPBE": 454.61, "PBEsol": 454.58}, "shifts": [{"from": "the substrate's own line", "eV": {"r²SCAN": -0.1, "RPBE": -0.14, "PBEsol": -0.17}, "initial-state_part_in_r²SCAN_eV": -0.25, "final-state_part_in_r²SCAN_eV": 0.15}], "in_r²SCAN": {"bader_charge_without_and_with_the_hole_e": [1.61, 1.21], "correction_for_the_hole's_images_already_included_eV": 0.0}}, {"line": "N 1s", "atom": "N6", "which_is": "surface N bonded to 5 Ti, and to Al of the species", "atoms_like_it_with_itself": 1, "bond_lengths_ang": {"Ti": [2.12, 2.15, 2.19, 2.2, 2.26], "species Al": [1.95]}, "height_over_the_clean_face's_outermost_heavy_atom_ang": 0.0, "binding_energy_eV": {"r²SCAN": 397.08, "RPBE": 397.08, "PBEsol": 397.31}, "shifts": [{"from": "the substrate's own line", "eV": {"r²SCAN": -0.13, "RPBE": -0.14, "PBEsol": -0.13}, "initial-state_part_in_r²SCAN_eV": -0.16, "final-state_part_in_r²SCAN_eV": 0.03}], "in_r²SCAN": {"bader_charge_without_and_with_the_hole_e": [-1.98, -1.6], "correction_for_the_hole's_images_already_included_eV": 0.0}}, {"line": "Ti 2p3/2", "atom": "Ti7", "which_is": "surface Ti bonded to 5 N, and to Cl of the species", "atoms_like_it_with_itself": 1, "bond_lengths_ang": {"N": [2.05, 2.06, 2.1, 2.16, 2.2], "species Cl": [2.66]}, "height_over_the_clean_face's_outermost_heavy_atom_ang": -0.1, "binding_energy_eV": {"r²SCAN": 454.87, "RPBE": 454.87, "PBEsol": 454.87}, "shifts": [{"from": "the substrate's own line", "eV": {"r²SCAN": 0.14, "RPBE": 0.11, "PBEsol": 0.11}, "initial-state_part_in_r²SCAN_eV": 0.26, "final-state_part_in_r²SCAN_eV": -0.12}], "in_r²SCAN": {"bader_charge_without_and_with_the_hole_e": [1.85, 1.47], "correction_for_the_hole's_images_already_included_eV": 0.0}}, {"line": "Ti 2p3/2", "atom": "Ti8", "which_is": "surface Ti bonded to 5 N, and to C of the species", "atoms_like_it_with_itself": 1, "bond_lengths_ang": {"N": [2.1, 2.11, 2.12, 2.15, 2.31], "species C": [2.14]}, "height_over_the_clean_face's_outermost_heavy_atom_ang": 0.2, "binding_energy_eV": {"r²SCAN": 455.17, "RPBE": 455.08, "PBEsol": 455.04}, "shifts": [{"from": "the substrate's own line", "eV": {"r²SCAN": 0.44, "RPBE": 0.32, "PBEsol": 0.29}, "initial-state_part_in_r²SCAN_eV": 0.36, "final-state_part_in_r²SCAN_eV": 0.08}], "in_r²SCAN": {"bader_charge_without_and_with_the_hole_e": [1.94, 1.55], "correction_for_the_hole's_images_already_included_eV": 0.0}}], "agreement_of_the_functionals": {"shifts_whose_sign_they_agree_on": 7, "shifts_whose_sign_they_disagree_on": 0, "other_shifts_within_0.1_eV_of_zero_in_one_or_more": 1, "their_mean_span": "0.13 eV, or 7% of the shifts' mean size"}, "clean_face's_top_atoms'_binding_energies_in_r²SCAN_eV": ["N bonded to 5 Ti, 0.0 Å deep: 396.83", "Ti bonded to 5 N, 0.2 Å deep: 454.80", "N bonded to 6 Ti, 2.2 Å deep: 397.44", "Ti bonded to 6 N, 2.2 Å deep: 454.55"], "structure": {"about": "In Å, with z along the outward normal. The atoms with lines are numbered, and the rest of the species and the slab's nearest atoms follow.", "cell_ang": [[10.77, 0.0, 0.0], [0.0, 10.77, 0.0], [0.0, 0.0, 21.0]], "atoms": ["Al1 0.00 0.00 0.00", "Cl2 1.85 1.06 0.66", "C3 2.97 -3.27 0.39", "C4 -1.67 0.60 0.89", "Ti5 0.38 -1.66 -1.98", "N6 -0.06 0.55 -1.87", "Ti7 2.09 0.98 -1.99", "Ti8 2.88 -3.22 -1.75", "H 3.85 -3.80 0.76", "H 3.00 -2.25 0.79", "H 2.08 -3.76 0.80", "H -1.71 0.14 1.88", "H -2.61 0.29 0.40", "H -1.73 1.68 1.02", "N 0.78 -3.64 -1.93", "N 4.10 1.36 -1.92", "N 0.36 -1.55 -4.04", "N 2.02 0.93 -4.04", "N 1.61 3.02 -1.95", "N 4.93 -2.79 -1.95", "N 3.27 -5.28 -1.95", "Ti -0.04 0.50 -4.00", "N 2.45 -1.15 -1.96", "N -1.73 -1.98 -1.94", "Ti -0.47 2.65 -2.06", "Ti -2.20 0.12 -2.04", "N 2.85 -3.20 -4.06", "N -4.20 -0.31 -1.91", "Ti 4.07 1.34 -4.07", "Ti 0.81 -3.61 -4.09", "Ti 3.68 3.43 -2.07", "Ti 1.61 3.00 -4.07", "Ti -1.32 -4.06 -2.07", "Ti -1.69 -1.95 -4.07", "Ti 2.42 -1.16 -4.06", "Ti 5.33 -4.86 -2.07", "Ti 4.51 -0.73 -2.06", "N -2.55 2.19 -1.93"]}, "run_times": ["the ground state of a slab in VASP, in PBEsol and then RPBE and then r²SCAN (114 atoms): 2,823 s on 16 vCPUs (Intel Xeon).", "a core hole of a slab in VASP, in PBEsol and then RPBE and then r²SCAN, 8 runs (114 atoms): 2,034 to 4,219 s each on 16 vCPUs (AMD EPYC, Intel Xeon)."]}